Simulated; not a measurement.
{"formula": "BaPt2In5", "space_group": "Immm", "property": "relaxed structure and formation energy", "method": {"name": "r²SCAN", "program": "our DFT code", "known_error": "On alloys and other crystals with few anions or none in our tests, it missed measured formation enthalpies by 0.05 eV per atom and volumes by 1.5% on average."}, "notes": ["A learned potential took the relaxation's first steps, and DFT finished it. No distortion of lower symmetry was looked for, except any that an order of spins or orbitals brings, so the crystal may be unstable against one.", "The values with spin–orbit coupling rest on a further run, with no atom moved. All the others leave it out. In our tests on six compounds, our DFT code and VASP differed by 0.01 eV per atom on average in the coupling's effect on the formation energy.", "The hull is built from a list of measured and predicted phases of these elements, in the same method. Most of those were relaxed by a learned potential and then loosely by DFT, which in a few left the potential's cell as it was.", "In our tests the cohesive energies of 22 transition metals missed by 0.4 eV per atom on average, and a compound carries its elements' errors in proportion.", "The states at the Fermi level are averaged over about 0.1 eV.", "A label such as In1 counts that element's sites, in the structure's order.", "The formation energy is relative to bcc Ba, fcc Pt and tetragonal In.", "Our list of phases has no other structure of this formula, so none was compared."], "values": {"formation_energy_eV_per_atom": -0.673, "energy_above_hull_meV_per_atom": 0, "cohesive_energy_eV_per_atom": 3.85, "band_gap_eV": 0.0, "states_at_fermi_level_per_eV_per_atom": 0.27, "unenhanced_sommerfeld_coefficient_mJ_per_K2_per_mol_of_atoms": 0.65, "density_g_per_cm3": 9.35, "volume_Å3_per_atom": 24.46, "magnetic_order": "none", "formation_energy_with_spin_orbit_eV_per_atom": -0.659, "band_gap_with_spin_orbit_eV": 0.0, "states_at_fermi_level_with_spin_orbit_per_eV_per_atom": 0.29, "dimensions_of_bonding": 3, "is_polar": false, "nearest_neighbours_Å": {"Pt–In": 2.62, "Ba–Pt": 3.65}, "neighbours": {"Ba": "4 Pt at 3.65 Å, 14 In (8 at 3.72, 2 at 3.99 and 4 at 4.10 Å) and 2 Ba at 4.46 Å", "Pt": "7 In (1 at 2.62, 2 at 2.70 and 4 at 2.86 Å) and 2 Ba at 3.65 Å", "In1": "2 Pt at 2.62 Å (180° apart), 8 In at 3.21 Å and 2 Ba at 3.99 Å", "In2": "3 Pt (1 at 2.70 and 2 at 2.86 Å), 6 In at 3.10 to 3.42 Å and 3 Ba (2 at 3.72 and 1 at 4.10 Å)"}, "lowest_mixture_of_other_formulas": [{"formula": "BaPtIn3", "space_group": "P4/nmm", "share_of_atoms": 0.625, "formation_energy_eV_per_atom": -0.699, "structure_is_by_analogy": true}, {"formula": "PtIn2", "space_group": "Fm-3m", "share_of_atoms": 0.375, "formation_energy_eV_per_atom": -0.608, "structure_is_from": "the Materials Project"}], "energy_above_that_mixture_meV_per_atom": -8}, "structure": {"cell": {"a": 4.461, "b": 7.974, "c": 11.002}, "sites": [["Ba", "2a", 0, 0, 0], ["Pt", "4j", 0.5, 0, 0.2623], ["In", "2d", 0.5, 0, 0.5], ["In", "8l", 0, 0.1946, 0.3445]], "relaxed_in": "r²SCAN", "before_relaxation": {"source": "a calculated one from the Alexandria database", "space_group": "Immm", "cell": {"a": 4.517, "b": 8.021, "c": 11.072}, "sites": [["Ba", "2a", 0, 0, 0], ["Pt", "4j", 0.5, 0, 0.2617], ["In", "2d", 0.5, 0, 0.5], ["In", "8l", 0, 0.1946, 0.3457]]}}, "notes_on_the_results": {"notes": ["The relaxed crystal is itself among the listed phases, one from Alexandria.", "No moments survive from a start with parallel spins."]}, "run_times": {"relaxation_and_ground_state": ["The learned potential PET-MAD, first guess at the structure, which DFT may not use (8 atoms): 11 s on 4 vCPUs (Intel Xeon).", "Our DFT code, r²SCAN single point, 4 runs (8 atoms): from 6 s (192 k-points, light settings) to 17 s (192 k-points, spin-polarised, light settings) on 4 vCPUs (AMD EPYC), summing to 51 s.", "Our DFT code, r²SCAN relaxation (8 atoms, 288 k-points, 5 steps): 14 s on 16 vCPUs (AMD EPYC).", "Our DFT code, r²SCAN single point with band energies (8 atoms, 288 k-points, bands at 193 k-points): 16 s on 16 vCPUs (AMD EPYC).", "Our DFT code, r²SCAN single point with density of states (8 atoms, 128 k-points, 1,024-point k-mesh for the density of states): 13 s on 16 vCPUs (Intel Xeon).", "Our DFT code, r²SCAN+SOC single point with density of states (8 atoms, 128 k-points, 1,024-point k-mesh for the density of states): 1.9 min on 16 vCPUs (AMD EPYC).", "Together these used 46 vCPU-minutes."]}}